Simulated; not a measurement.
{"formula": "Ag6SiO4(SO4)", "space_group": "I4_1/amd", "property": "surface energy and work function", "of": {"face": "(1 0 1)", "terminations": ["O, with 2 Ag at 0.41 Å, 2 O at 0.60 Å and SiO at 0.94 Å beneath it as cut", "O, with Ag at 1.34 Å beneath it as cut"]}, "method": {"name": "r²SCAN on a slab", "program": "dft", "known_error": "In our r²SCAN tests, work functions were 0.2 eV too low on average and up to 0.7 (37 faces of 16 crystals), and five elements' mean surface energies within 21% of measurement; compounds' are untested."}, "notes": ["The surface stress is rough: in our test on one face of a metal, it went from 0.8 to 1.9 N/m with the mesh and the thickness.", "The cut isn't flat, but goes round some atoms.", "The cut breaks 17.9 Ag–O (2.19 to 2.52 Å) and 3.0 Ag–Ag (2.99 Å) bonds per nm², for the two new faces together.", "The slab's two sides differ, so its energy and stress are their means, and any pair of numbers is in the order of the terminations.", "The slab is bare and stoichiometric. A learned potential (PET-OMat) chose its cut and starting positions, from which r²SCAN relaxed it, with its middle held. A reconstruction may have been missed, and no other thickness was tried.", "The remaining notes are on the crystal's structure and ground state.", "r²SCAN puts Cu's and Ag's filled d levels too high, so such a compound's gap is typically 0.8 to 1.5 eV too narrow, and can close."], "values": {"mean_surface_energy_J_per_m2": 0.57, "work_function_eV": [5.33, 6.16], "mean_tensile_surface_stress_averaged_over_directions_N_per_m": 1.1, "outer_atoms_move_out_from_slab_middle_A": [{"O": -0.09}, {"O": 0.0}]}, "structure": {"origin_choice": 2, "cell": {"a": 6.934, "c": 18.055}, "sites": [["Ag", "8e", 0, 0.25, 0.1095], ["Ag", "16f", 0.2067, 0, 0], ["Si", "4a", 0, 0.75, 0.125], ["S", "4b", 0, 0.25, 0.375], ["O", "16h", 0, 0.0543, 0.8237], ["O", "16h", 0, 0.0749, 0.4224]], "relaxed_in": "r²SCAN", "starting_structure": "a measured one from the Crystallography Open Database", "slab": {"atoms": 64, "thickness_A": 12.9, "surface_cell": {"a": 6.93, "b": 10.27, "gamma": 109.7}}}, "ground_state": {"method": "r²SCAN", "program": "dft", "energy_above_hull_meV_per_atom": 0, "magnetic_order": "none"}, "notes_on_the_results": {"notes": ["The slab has a gap of 0.13 eV, at whose middle the Fermi level is taken.", "Another cut of this face gives 0.49 J/m²."]}, "run_times": {"this_property": ["The learned potential PET-OMat, first guess at the structure, which DFT may not use (32 atoms): 9 s on 4 vCPUs (Intel Xeon).", "The learned potential PET-OMat, screening and relaxations of candidate slabs, 4 runs: from 2.1 min (at most 112 atoms, 1 face) to 15 min (at most 186 atoms, 6 faces) on 16 vCPUs, summing to 27 min.", "r²SCAN relaxation in a fixed cell, 5 runs (cell with vacuum): from 1.7 min (64 atoms, 36 k-points, 6 steps) to 3.7 min (64 atoms, 36 k-points, 8 steps) on 16 vCPUs (AMD EPYC), summing to 12 min.", "r²SCAN single point, 9 runs: from 29 s (32 atoms, 8×8×8 k-mesh) to 2.8 min (64 atoms, 64 k-points, cell with vacuum) on 16 vCPUs (AMD EPYC), summing to 17 min.", "r²SCAN single point with band energies, 4 runs (cell with vacuum): from 2.2 min (64 atoms, 48 k-points, bands at 17 k-points) to 3.6 min (64 atoms, 64 k-points, bands at 16 k-points) on 16 vCPUs (AMD EPYC), summing to 12 min.", "Together these used 18 vCPU-hours.", "These runs were for 5 cuts of its faces together."]}}